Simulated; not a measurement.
{"title": "Selective deposition: binding and first reactions of Hf(MeCp)₂Me₂ [dimethylbis(methylcyclopentadienyl)hafnium] on bare Co(0001)", "notation": "A star marks what is bound to the surface. MeCp is methylcyclopentadienyl and Me is methyl.", "series": [{"series": "Selective deposition: Hf(MeCp)₂Me₂ [dimethylbis(methylcyclopentadienyl)hafnium] on each surface", "what_changes": "the surface"}, {"series": "Selective deposition: each precursor on bare Co(0001)", "what_changes": "the precursor"}], "method": {"slab": "The slab was cut from the bulk crystal, with 4 atomic layers. The lowest 2 are held at the bulk's places. Its pattern was then repeated in a wider cell. For this record DFT relaxed all but the 56 held atoms of the slab's 112 (Co₁₁₂), in a periodic cell of 13.03 by 13.03 Å at 120° (1.47 nm²) that is 27.5 Å high.", "dft": "Plane-wave PAW DFT in our DFT code, with a cutoff of 510 eV (around which the plane waves fade out), a 3×3 mesh of k-points shifted from Γ by 0.5 and 0.5 of a step, Gaussian smearing of 0.2 eV and a dipole correction. Each gas is one molecule in a box, at the same cutoff. Structures were converged on r²SCAN+rVV10's own forces, to 0.03 eV/Å unless a doubt says otherwise, by our optimiser, in which a learned potential only chooses the next point. Each energy is then a single point with a search for lower electronic states, magnetic ones included. That search keeps the slab's magnetic order.", "search_for_poses": "Poses of the whole molecule were proposed by the learned potential PET-MAD-S 1.6.0, the learned potential PET-OMat-S 1.0.0 and another learned potential, from 320 starts and by brief heating. DFT relaxed 7 of the lowest. The bound state is the lowest that stayed whole, of those and of the reactions' own starts, and a lower one may exist.", "search_for_reactions": "The sorts of reaction were chosen by rule, from the molecule's groups and the face's sites. Each was searched with the potential PET-OMat (PET-OMat-S 1.0, learned from PBE with spin), with D3(BJ) added, from many docked starts at a few sites of each kind and from the lowest poses, by climbing from half-made bonds and by driving them. DFT followed the likeliest paths of the likeliest sorts, going by their tops and by how firmly their products are held. A product is its own path's, where one was joined, and a lower one may lie at another site. A saddle has a negative curvature in DFT, and was followed down on both sides. No barrier was searched for between the gas, the bound state and a path's own start. A lower path, or another reaction altogether, may exist.", "warnings": "The optimiser's points go through the program's interface for dynamics, which can warn of a trajectory's energy whenever the search jumps to an unrelated structure. A real change of electronic state at a given structure shows against its single point, and is then listed as a doubt.", "states": "All of these are r²SCAN+rVV10's, unless a key names another method. An atom's number is its place in the cell, and a bonded neighbour is any atom within about 1.3 times the sum of the covalent radii, which at a saddle can be a mere contact. Energies count from the surface before the step, with any arriving gas far away. An imaginary wavenumber is from DFT's curvature along a direction that the optimiser's model gave, so its size is a lower limit. Atoms' moments are Hirshfeld's. Where a molecule has no bound empty level, its LUMO is a state of its box. A d band's centre is taken from 10 eV below the Fermi level to 5 eV above. The dipole is the whole cell's, and is positive where its positive end is on top. Lists of vibrations hold the other atoms still, and so can give a smaller imaginary one. Positions are those of the molecule and the atoms that hold it, with the vacuum along +z."}, "known_errors": ["This method's transition states missed our check against measurements: r²SCAN+rVV10 put 18 of 19, mostly of small molecules on silicon and metals, lower against the gas than experiments do, and was off by 0.38 eV on average (76% of their mean size, or 3.7 decades in a rate at 250 °C), and rev-vdW-DF2 by 0.30 eV (59%). A second check judged r²SCAN+rVV10's mean errors by pass marks that we fixed beforehand. Its measurements are mostly of small molecules, and its desorptions mostly of weakly bound ones, near 200 K. The 55 free-energy barriers to desorption from metals were 22% off, mostly too high, which passes, but is no better than guessing one value for all (rev-vdW-DF2 was 30% off, mostly too low, and misses). Without Au and Ag r²SCAN+rVV10's error is 32%, which would miss. The 31 on bare oxides and graphite were 18% off, which passes (rev-vdW-DF2 was 29% off, and misses). The 20 prefactors of desorption were 1.5 decades off, mostly too high, which only just passes, but is no better than guessing one value for all. The 16 free-energy barriers to a first reaction on metals were 26% off, mostly too low, which misses (rev-vdW-DF2 was 26% off, mostly too low, and misses). The 14 free-energy barriers to a layer's decomposition on metals were 51% off, mostly too high, which misses, and is no better than guessing one value for all (rev-vdW-DF2 was 50% off, and misses). The worst was four times too high, in a perfect layer that left its fragments no free site, and 3 more layers gave no value. The 10 chances that a precursor reacts at a collision were 4.2 decades off, too high in 8, which misses, and is no better than guessing one value for all (rev-vdW-DF2 was 4.0 decades off, too high in 8, and misses). About half of those references are our estimates from the dose that saturates a face, whereas the calculation is for its best site. The 12 chances that H₂ or CH₄ reacts at a collision with a metal were 1.6 decades off, too high in 12, which passes (rev-vdW-DF2 was 1.0 decades off, too high in 10, and passes). The 43 full layers' densities were 27% off, which misses. On metals the outcome was right for 42 of 43 molecules that react on heating, and 18 of 27 that leave whole, which misses. Another 5 of its slowest cases hadn't ended. No rate was checked for a precursor of Mo, Ru or Hf, on a native oxide, or for any precursor on a layer.", "In r²SCAN+rVV10, 39 bound states moved by 0.02 eV on average (1% of the binding), and by 0.2 eV at most. The tops of 34 fastest reactions moved by 0.11 eV (11% of the barrier): four were lower by 0.1 to 0.5 eV, and three were higher, the worst by 0.8 and 1.2 eV. Once a slower reaction's top fell by 0.5 eV, which made it the fastest. Both searches share their potentials and their rules for sites, so they can miss the same path.", "Four cases with cobalt's spin, three of them on its oxide, were repeated in VASP as r²SCAN+rVV10 single points. Of their 14 energies, 12 agree within 0.03 eV (by 1% of their mean size, on average). The other two are 0.4 and 1.1 eV higher in VASP (32% and 24%), which kept another spin in the first, and probably another electronic state in the second. Two repeats on the metal didn't finish.", "Outside the rates, energies are electronic ones, extrapolated to no smearing, with no zero-point, thermal or entropy terms and no spin–orbit coupling. They hold for this slab and coverage, and the slab's size wasn't varied for this case.", "The face is one ideal slab, without steps, defects or impurities other than any that its description names, and it carries one such molecule in each cell.", "These are calculated steps on ideal slabs, and no forecast of whether or where a film grows, even where the methods agree. A rule that we built on such steps called 22 of 50 published cases of selective deposition rightly (44%), where always saying “no selectivity” gets 25."], "binding": {"value": {"quantity": "adsorption energy, which is negative where it binds. With its sign turned it's the barrier to desorption, if none lies in the way of adsorption", "eV": {"r²SCAN+rVV10": -1.55, "optB88-vdW": -1.03, "rev-vdW-DF2": -1.18, "RPBE": 1.66}}, "relaxed_poses_above_the_lowest_in_r²SCAN+rVV10_eV": "0.00, 0.05, 0.14, 0.15, 0.17, 0.20, 0.20. These are the relaxations' own energies, before any search for a lower magnetic state.", "held_by": "2 bonds between its Hf and the face's Co and 6 bonds between its C and the face's Co", "shortest_distances_Å": {"its Hf to the face's Co": 2.75, "its C to the face's Co": 2.07}, "its_most_stretched_bond": "Hf–C, by 19%", "states": {"the surface alone": {"bonded_neighbours_Å": {"Co85": "9 Co at 2.39 to 2.46", "Co92": "9 Co at 2.39 to 2.46"}, "bader_charges_e": {"Co85": -0.02, "Co92": -0.02}, "moments_muB": {"cell": 200.28, "Co85": 1.8, "Co92": 1.8}, "work_function_eV": 5.1, "d_band_centres_from_the_fermi_level_eV": {"Co85": -1.72, "Co92": -1.72}, "cell's_moment_by_method_muB": {"r²SCAN+rVV10": 200.3, "rev-vdW-DF2": 186.0, "optB88-vdW": 185.2, "RPBE": 188.1}, "dipole_e_Å": 0.04}, "the free molecule": {"bonded_neighbours_Å": {"Hf113": "12 C at 2.24 to 2.56"}, "bader_charges_e": {"Hf113": 2.17}, "homo_lumo_gap_eV": {"r²SCAN+rVV10": 4.4}}, "the bound molecule": {"bonded_neighbours_Å": {"Co85": "C140 2.07, 9 Co at 2.44 to 2.53, Hf113 2.76", "Co92": "C144 2.08, 9 Co at 2.46 to 2.52, Hf113 2.75", "Hf113": "H146 2.16, H142 2.18, 12 C at 2.50 to 2.68, Co92 2.75, Co85 2.76"}, "bader_charges_e": {"Co85": -0.07, "Co92": -0.07, "Hf113": 2.0, "sum over the atoms from the gas": -0.12}, "moments_muB": {"cell": 199.89, "Co85": 1.52, "Co92": 1.54, "Hf113": -0.13}, "work_function_eV": 3.35, "dipole_e_Å": 1.47}}, "vibrations": {"method": "r²SCAN+rVV10, harmonic, with imaginary wavenumbers written as negative", "moving_atoms": "C14H20Hf", "zero_point_energy_less_the_reactants_eV": -0.07, "wavenumbers_per_cm": [3224, 3219, 3205, 3204, 3163, 3161, 3092, 3090, 3073, 3072, 3015, 3015, 3011, 3009, 2743, 2722, 2657, 2618, 2608, 2574, 1519, 1515, 1493, 1492, 1487, 1484, 1474, 1472, 1464, 1458, 1431, 1430, 1414, 1410, 1400, 1400, 1380, 1376, 1266, 1261, 1248, 1245, 1242, 1235, 1091, 1088, 1068, 1059, 1047, 1043, 1040, 1040, 990, 988, 956, 953, 908, 907, 871, 868, 863, 862, 820, 818, 814, 806, 784, 766, 702, 691, 648, 645, 613, 610, 609, 603, 453, 438, 382, 373, 343, 341, 333, 329, 301, 296, 275, 257, 254, 230, 224, 209, 190, 185, 162, 160, 151, 99, 95, 86, 71, 64, 59, 40, 37]}}, "reactions": [{"sort": "scission of one of its C–H bonds", "equation": "Hf(MeCp)₂Me₂ → C₁₄H₁₉Hf* + H*, by C–H scission", "reacting_bonds": {"where_the_path's_search_began": "at a C bonded to two C, one H and one Hf, with the molecule's H brought to a Co atom bonded to nine Co, and its C to a Co atom bonded to nine Co", "bonds_to_break": ["C117–H124"], "pairs_that_the_search_drew_together": ["H124–Co98", "C117–Co97"]}, "outcome": "One saddle was found on the path. The product has a lower form, which a learned potential found and DFT relaxed, and the way to it wasn't calculated. The reaction energy is that form's.", "values": [{"quantity": "barrier, from the bound molecule to the highest saddle", "eV": {"optB88-vdW": 0.55, "rev-vdW-DF2": 0.43, "RPBE": 0.75}}, {"quantity": "energy of the highest saddle, from the reactants apart", "eV": {"optB88-vdW": -0.48, "rev-vdW-DF2": -0.75, "RPBE": 2.42}}, {"quantity": "reaction energy with all the products on the surface, from the reactants apart", "eV": {"r²SCAN+rVV10": -1.96, "optB88-vdW": -1.3, "rev-vdW-DF2": -1.54, "RPBE": 1.59}}], "states": [{"state": "the path's start", "is": "a minimum", "energy_eV": -1.4, "lengths_Å": {"C117–H124": 1.14, "H124–Co98": 1.78, "C117–Co97": 2.2}, "bonded_neighbours_Å": {"Co97": "C117 2.20, C118 2.21, 9 Co at 2.42 to 2.58", "Co98": "H124 1.78, C117 2.18, 9 Co at 2.40 to 2.52", "C117": "H124 1.14, C118 1.45, C115 1.47, Co98 2.18, Co97 2.20", "H124": "C117 1.14, Co98 1.78"}, "bader_charges_e": {"Co97": 0.16, "Co98": 0.05, "C117": -0.27, "H124": 0.01, "sum over the atoms from the gas": -0.44}, "moments_muB": {"cell": 199.7, "Co97": 1.69, "Co98": 1.64, "C117": -0.02, "H124": -0.01}, "work_function_eV": 3.58, "dipole_e_Å": 1.28, "other_bonds_since_the_reactants": "Co85–Hf113, Co85–C140, Co87–C140, Co88–C140, Co88–H143, Co92–Hf113, Co92–C144, Co97–C118 and 6 more formed, and Hf113–C114, Hf113–C115 and Hf113–C117 parted"}, {"state": "the saddle", "is": "a saddle", "lengths_Å": {"C117–H124": 1.62, "H124–Co98": 1.52, "C117–Co97": 2.16}, "imaginary_wavenumber_per_cm": 914, "bonded_neighbours_Å": {"Co97": "C117 2.16, C118 2.22, 9 Co at 2.42 to 2.57, Hf113 3.23", "Co98": "H124 1.52, C117 1.93, 9 Co at 2.42 to 2.55", "C117": "C118 1.45, C115 1.46, Co98 1.93, Co97 2.16", "H124": "Co98 1.52"}, "bader_charges_e": {"Co97": 0.17, "Co98": 0.04, "C117": -0.33, "H124": -0.07, "sum over the atoms from the gas": -0.63}, "moments_muB": {"cell": 199.54, "Co97": 1.71, "Co98": 1.18, "C117": -0.04, "H124": -0.02}, "work_function_eV": 3.6, "other_bonds_since_the_reactants": "Co85–Hf113, Co85–C140, Co88–C140, Co88–H143, Co92–Hf113, Co92–C144, Co93–C118, Co97–Hf113 and 6 more formed, and Hf113–C114, Hf113–C115 and Hf113–C117 parted"}, {"state": "the path's end", "is": "a minimum", "energy_eV": -1.66, "lengths_Å": {"C117–H124": 2.81, "H124–Co98": 1.73, "C117–Co97": 2.11}, "bonded_neighbours_Å": {"Co97": "C117 2.11, C118 2.16, 9 Co at 2.42 to 2.56, Hf113 3.19", "Co98": "H124 1.73, C117 2.00, 9 Co at 2.41 to 2.56", "C117": "C115 1.45, C118 1.47, Co98 2.00, Co97 2.11, Co102 2.31", "H124": "Co99 1.72, Co98 1.73, Co94 1.74"}, "bader_charges_e": {"Co97": 0.17, "Co98": 0.22, "C117": -0.44, "H124": -0.34}, "moments_muB": {"cell": 199.81, "Co97": 1.69, "Co98": 1.58, "C117": -0.03, "H124": -0.01}, "work_function_eV": 3.63, "dipole_e_Å": 1.24, "other_bonds_since_the_reactants": "Co85–Hf113, Co85–C140, Co88–C140, Co88–H143, Co92–Hf113, Co92–C144, Co93–C118, Co93–H125 and 11 more formed, and Hf113–C114, Hf113–C115 and Hf113–C117 parted"}, {"state": "the settled product", "bonded_neighbours_Å": {"Co97": "C117 2.10, 9 Co at 2.37 to 2.55, Hf113 3.01", "Co98": "H124 1.74, C117 2.13, 9 Co at 2.37 to 2.60", "C117": "C118 1.45, C115 1.45, Co97 2.10, Co98 2.13, Hf113 2.65", "H124": "Co99 1.72, Co98 1.74, Co94 1.74"}, "bader_charges_e": {"Co97": 0.09, "Co98": 0.22, "C117": -0.43, "H124": -0.36}, "moments_muB": {"cell": 200.23, "Co97": 1.73, "Co98": 1.7, "C117": -0.01, "H124": -0.01}, "work_function_eV": 3.42, "dipole_e_Å": 1.41}], "vibrations_at_its_top": {"method": "r²SCAN+rVV10, harmonic, with imaginary wavenumbers written as negative", "moving_atoms": "C14H20Hf", "zero_point_energy_less_the_reactants_eV": -0.3, "wavenumbers_per_cm": [3218, 3203, 3186, 3156, 3155, 3094, 3084, 3073, 3067, 3017, 3012, 2931, 2915, 2787, 2731, 2707, 2648, 2626, 2494, 1822, 1538, 1513, 1511, 1496, 1489, 1478, 1456, 1450, 1431, 1411, 1403, 1392, 1390, 1388, 1374, 1354, 1308, 1277, 1275, 1257, 1254, 1253, 1214, 1130, 1084, 1062, 1053, 1048, 1040, 1038, 1036, 989, 976, 966, 947, 910, 891, 865, 858, 850, 828, 823, 808, 803, 775, 737, 681, 674, 645, 637, 618, 616, 609, 585, 413, 411, 400, 377, 371, 355, 344, 326, 317, 302, 282, 267, 262, 260, 253, 225, 222, 209, 194, 183, 175, 149, 118, 105, 81, 77, 66, 56, 47, 29, -911]}, "positions_Å": {"the settled product": "Co85 -4.13 8.37 12.19; Co88 -1.84 9.12 11.99; Co92 -6.10 9.92 12.11; Co94 -5.12 14.81 12.00; Co97 -3.76 10.81 12.07; Co98 -3.26 13.12 12.26; Co99 -2.79 15.57 12.02; Co101 -8.40 9.11 12.02; Co112 -7.93 11.58 12.00; Hf113 -4.92 9.56 14.55; C114 -3.75 11.16 16.12; C115 -2.96 11.32 14.97; C116 -1.48 11.14 14.99; C117 -3.77 11.85 13.89; C118 -5.05 12.08 14.51; C119 -5.05 11.66 15.85; H120 -3.39 10.82 17.08; H121 -1.16 10.43 15.76; H122 -1.01 12.11 15.19; H123 -1.07 10.79 14.03; H124 -3.75 14.59 13.05; H125 -5.91 12.56 14.04; H126 -5.87 11.76 16.56; C127 -5.48 8.76 16.93; C128 -6.70 8.61 16.25; C129 -8.01 9.21 16.66; C130 -6.50 7.63 15.24; C131 -5.18 7.16 15.32; C132 -4.53 7.87 16.37; H133 -5.31 9.42 17.77; H134 -7.93 10.28 16.87; H135 -8.36 8.73 17.58; H136 -8.78 9.06 15.91; H137 -7.26 7.26 14.55; H138 -4.75 6.39 14.70; H139 -3.52 7.73 16.71; C140 -2.81 8.35 13.83; H141 -2.65 7.31 14.16; H142 -2.96 8.85 14.83; H143 -1.75 8.75 13.73; C144 -7.43 10.29 13.68; H145 -8.24 9.54 13.88; H146 -7.00 10.35 14.70; H147 -7.97 11.30 13.77"}}, {"sort": "scission of its Hf–Me bond", "equation": "Hf(MeCp)₂Me₂ → Hf(MeCp)₂Me* + Me*", "reacting_bonds": {"where_the_path's_search_began": "with only the ligand brought to a Co atom bonded to nine Co", "bonds_to_break": ["Hf113–C144"], "pairs_that_the_search_drew_together": ["C144–Co101"]}, "outcome": "Two saddles were found on the path. The product has a lower form, which a learned potential found and DFT relaxed, and the way to it wasn't calculated. The reaction energy is that form's.", "doubts": ["Some of these results are doubtful; see the notes after them."], "values": [{"quantity": "barrier, from the bound molecule to the highest saddle", "eV": {"optB88-vdW": 0.3, "rev-vdW-DF2": 0.25, "RPBE": 0.4}}, {"quantity": "energy of the highest saddle, from the reactants apart", "eV": {"optB88-vdW": -0.73, "rev-vdW-DF2": -0.93, "RPBE": 2.07}}, {"quantity": "reaction energy with all the products on the surface, from the reactants apart", "eV": {"r²SCAN+rVV10": -2.22, "optB88-vdW": -1.67, "rev-vdW-DF2": -1.83, "RPBE": 1.16}}], "notes": ["Where two minima follow each other on the path, the saddle between them wasn't located. They can differ in conformation or in bonding."], "states": [{"state": "saddle 1", "is": "a saddle", "lengths_Å": {"Hf113–C144": 3.73, "C144–Co101": 2.12}, "imaginary_wavenumber_per_cm": 93, "bonded_neighbours_Å": {"Co101": "C144 2.12, 9 Co at 2.44 to 2.48", "Hf113": "H142 2.13, C119 2.40, C131 2.48, C132 2.49, C127 2.51, C130 2.52, C140 2.52, C128 2.54, Co85 2.49, Co105 2.61, Co92 2.93, Co109 3.17", "C144": "H146 1.09, H145 1.10, H147 1.12, Co101 2.12, Co112 2.13"}, "bader_charges_e": {"Co101": 0.12, "Hf113": 1.89, "C144": -0.43, "sum over the atoms from the gas": -0.46}, "moments_muB": {"cell": 199.59, "Co101": 1.72, "Hf113": -0.33, "C144": 0.01}, "work_function_eV": 3.64, "dipole_e_Å": 1.23, "other_bonds_since_the_reactants": "Co85–Hf113, Co85–C140, Co87–C140, Co88–C140, Co92–Hf113, Co93–C118, Co97–C117, Co97–C118 and 5 more formed, and Hf113–C114, Hf113–C115, Hf113–C117 and Hf113–C118 parted"}, {"state": "the settled product", "bonded_neighbours_Å": {"Co101": "9 Co at 2.36 to 2.50", "Hf113": "H142 2.14, Co105 2.43, Co109 2.74, Co85 2.92, Co92 3.05, 8 C at 2.46 to 2.61", "C144": "H145 1.11, H146 1.11, H147 1.11, Co111 2.17, Co110 2.17, Co112 2.17"}, "bader_charges_e": {"Co101": 0.0, "Hf113": 1.9, "C144": -0.47}, "moments_muB": {"cell": 199.85, "Co101": 1.85, "Hf113": -0.3, "C144": 0.02}, "work_function_eV": 3.54, "dipole_e_Å": 1.32}], "notes_on_the_results": {"doubts": ["At saddle 1 none of the step's own bonds is clearly forming or breaking: each is either well beyond a bond's length or little changed by the unstable mode, in which H145 moves most. So it's either a very loose saddle or that of another motion on the way, such as a group's turning. Values that rest on it are this path's, and a better path may lie lower."]}}, {"sort": "scission of its Hf–MeCp bond", "equation": "Hf(MeCp)₂Me₂ → Hf(MeCp)Me₂* + MeCp*", "outcome": "DFT joined no sound path from the reactants to the product. Nor did it find a saddle near the proposed top.", "doubts": ["Some of these results are doubtful; see the notes after them."], "values": [{"quantity": "barrier, from the bound molecule to the constrained top", "eV": {"r²SCAN+rVV10": 1.32, "optB88-vdW": 1.05, "rev-vdW-DF2": 1.17, "RPBE": 0.59}, "agreement": "The slab's 3 methods with dispersion span 0.27 eV, or 20% of r²SCAN+rVV10's value."}, {"quantity": "energy of the constrained top, from the reactants apart", "eV": {"r²SCAN+rVV10": -0.23, "optB88-vdW": 0.02, "rev-vdW-DF2": -0.01, "RPBE": 2.25}}, {"quantity": "reaction energy with all the products on the surface, from the reactants apart", "eV": {"r²SCAN+rVV10": -2.32, "optB88-vdW": -2.07, "rev-vdW-DF2": -2.16, "RPBE": 0.63}}], "states": [{"state": "the constrained top", "lengths_Å": {"Hf113–C127": 4.61, "Hf113–C128": 3.92, "Hf113–C130": 3.11, "Hf113–C131": 3.53, "Hf113–C132": 4.41, "Hf113–Co98": 2.55, "C130–Co99": 3.5}, "bonded_neighbours_Å": {"Co98": "C140 2.09, 9 Co at 2.45 to 2.54, Hf113 2.55", "Co99": "9 Co at 2.37 to 2.50", "Hf113": "H143 2.14, H146 2.23, C144 2.45, C119 2.47, C118 2.48, C117 2.50, C114 2.51, C140 2.54, C115 2.55, Co98 2.55, Co103 2.59, Co102 2.84", "C127": "H133 1.08, C128 1.40, C132 1.42", "C128": "C127 1.40, C130 1.44, C129 1.49", "C130": "H137 1.09, C131 1.43, C128 1.44", "C131": "H138 1.08, C132 1.39, C130 1.43", "C132": "H139 1.08, C131 1.39, C127 1.42"}, "bader_charges_e": {"Co98": -0.12, "Co99": 0.02, "Hf113": 1.92, "C127": -0.07, "C128": -0.05, "C130": -0.24, "C131": -0.09, "C132": -0.06}, "moments_muB": {"cell": 199.96, "Co98": 1.45, "Co99": 1.87, "Hf113": -0.23, "C127": 0.01, "C128": 0.01, "C130": 0.01, "C131": 0.02, "C132": 0.01}, "work_function_eV": 4.48, "dipole_e_Å": 0.55}, {"state": "the surface after the step", "is": "a minimum", "energy_eV": -2.32, "lengths_Å": {"Hf113–C114": 6.46, "Hf113–C115": 6.82, "Hf113–C117": 6.77, "Hf113–C118": 6.19, "Hf113–C119": 6.03, "Hf113–Co85": 3.71, "C117–Co97": 2.81}, "bonded_neighbours_Å": {"Co85": "9 Co at 2.40 to 2.47", "Co97": "9 Co at 2.39 to 2.48", "Hf113": "C144 2.26, C140 2.26, C131 2.50, C132 2.51, C130 2.51, C127 2.54, C128 2.55, Co109 2.45, Co108 2.90, Co86 2.96", "C114": "H120 1.09, C119 1.46, C115 1.46, Co94 2.27, Co98 2.31", "C115": "C114 1.46, C117 1.47, C116 1.50, Co98 2.06", "C117": "H124 1.08, C118 1.43, C115 1.47, Co93 2.13", "C118": "H125 1.08, C117 1.43, C119 1.46, Co93 2.17", "C119": "H126 1.08, C114 1.46, C118 1.46, Co94 2.04"}, "bader_charges_e": {"Co85": -0.02, "Co97": 0.05, "Hf113": 2.02, "C114": -0.2, "C115": -0.12, "C117": -0.16, "C118": -0.17, "C119": -0.16, "sum over the atoms from the gas": -0.27}, "moments_muB": {"cell": 199.54, "Co85": 1.82, "Co97": 1.84, "Hf113": -0.24, "C114": -0.01, "C115": -0.04, "C117": -0.03, "C118": -0.02, "C119": -0.04}, "work_function_eV": 3.83, "cell's_moment_by_method_muB": {"r²SCAN+rVV10": 199.5, "rev-vdW-DF2": 183.5, "optB88-vdW": 182.6, "RPBE": 185.9}, "dipole_e_Å": 1.08, "other_bonds_since_the_reactants": "Co86–Hf113, Co93–C117, Co93–C118, Co94–C114, Co94–C119, Co98–C114, Co98–C115, Co108–Hf113 and 1 more formed"}], "notes_on_the_results": {"doubts": ["Its top is no saddle, but a structure on the way that stands in for one, so it's rough.", "In the surface after the step the molecule comes within 2.4 Å of its periodic image, so the values are those of a crowded layer."]}}], "rates": {"about": "Rates are by transition-state theory, from each named method's energies on r²SCAN+rVV10's structures, with a value for each temperature. The spread is the range of the methods' logarithms. rev-vdW-DF2 and optB88-vdW are close kin, so their agreement shows little. Gases are ideal, with their translation, rigid rotation, symmetry number and spin. Calculated vibrations are r²SCAN+rVV10's harmonic ones, of the whole molecule and of the surface's light atoms that it engages. A small imaginary one counts as real, and any under 50 cm⁻¹ is raised to that. Estimated vibrations come from a rule of ours, which turns a gas's rigid motions into soft vibrations and is fitted to calculated ones, so their prefactors are only typical ones. On 919 calculated states, most of them outside that fit, it misses the free energy's thermal part by 12% on average (about 13-fold in a rate at 280 °C), and by far more with bulky ligands, so it's shifted to match a like calculated state where there is one. Every site is taken to cover 0.2 nm², to match the calculated one, to ignore its neighbours and to trap each molecule that strikes it while it's empty. Desorption follows from that by detailed balance. “At once” marks a constant over kT/h, about 10¹³ s⁻¹, where this theory fails and no spread is given. A reaction's rate is how fast an unreacted site is converted for good, if that were its only reaction. A product can fall back until its by-product leaves, or until a further step uses it up, which is assumed to take a second. Only the time that a site spends unreacted is counted, so a rate can exceed that step's. An H atom that splits off an arriving molecule on a metal is assumed not to return. The rate includes the wait for a molecule, so it can't exceed the collisions, and methods that all reach that limit may still differ on the barrier. Tunnelling, other conformers and a weakly bound molecule's free gliding are left out, so the spread isn't the whole error. These are single steps on an ideal face, and not rates of growth.", "celsius": [150, 250, 350, 450], "gas_pressure_Pa": 10, "log10_collisions_with_a_site_per_second": [4.1, 4.1, 4.0, 4.0], "the_whole_molecule": {"vibrations": "calculated", "entropy_of_adsorption_J_per_mol_K_at_250_C_and_1_bar": -230, "desorption": {"log10_prefactor_per_second_at_250_C": 19.9, "arrhenius_activation_energy_eV_at_250_C": {"r²SCAN+rVV10": 1.58, "rev-vdW-DF2": 1.21, "optB88-vdW": 1.06}, "log10_rate_constant_per_second": {"r²SCAN+rVV10": [1.1, 4.7, 7.1, 8.8], "rev-vdW-DF2": [5.4, 8.2, 10.0, 11.4], "optB88-vdW": [7.2, 9.6, 11.3, 12.4], "spread": [6.1, 4.9, 4.2, 3.6]}}, "log10_share_of_sites_taken_if_it_did_not_react": {"r²SCAN+rVV10": [0.0, -0.7, -3.1, -4.8], "rev-vdW-DF2": [-1.3, -4.1, -6.0, -7.3], "optB88-vdW": [-3.1, -5.6, -7.2, -8.4], "spread": [3.1, 4.9, 4.1, 3.6]}}, "reactions": [{"equation": "Hf(MeCp)₂Me₂ → C₁₄H₁₉Hf* + H*, by C–H scission", "note": "By r²SCAN+rVV10 at 350 °C its H could return within a second, so its rate holds only if that H is carried off.", "vibrations": "calculated and estimated", "over_its_transition_state_from_the_bound_molecule": {"log10_prefactor_per_second_at_250_C": 13.5, "arrhenius_activation_energy_eV_at_250_C": {"r²SCAN+rVV10": 0.34, "rev-vdW-DF2": 0.26, "optB88-vdW": 0.38}, "log10_rate_constant_per_second": {"rev-vdW-DF2": [10.5, 11.1, 11.5, 11.8], "optB88-vdW": [9.1, 9.9, 10.5, 10.9]}}, "log10_reverse_rate_constant_per_second": {"rev-vdW-DF2": [3.7, 5.3, 6.5, 7.3], "optB88-vdW": [3.3, 5.0, 6.2, 7.0]}, "log10_chance_that_a_colliding_molecule_reacts_before_it_leaves": {"r²SCAN+rVV10": [0.0, 0.0, 0.0, 0.0], "rev-vdW-DF2": [0.0, 0.0, 0.0], "optB88-vdW": [0.0, -0.2, -0.8, -1.5]}, "log10_rate_per_site_per_second_if_it_were_the_only_reaction": {"optB88-vdW": [3.2, 2.5]}}, {"equation": "Hf(MeCp)₂Me₂ → Hf(MeCp)₂Me* + Me*", "note": "By r²SCAN+rVV10 at 450 °C its product mostly falls back, so its rate rests on the assumed further step, and would be higher if that is quicker, as when its parts move apart on the metal or one of them desorbs.", "vibrations": "calculated", "over_its_transition_state_from_the_bound_molecule": {"log10_prefactor_per_second_at_250_C": 13.3, "arrhenius_activation_energy_eV_at_250_C": {"r²SCAN+rVV10": 0.2, "rev-vdW-DF2": 0.17, "optB88-vdW": 0.22}, "log10_rate_constant_per_second": {"rev-vdW-DF2": [11.3, 11.9, 12.1], "optB88-vdW": [10.7, 11.6, 11.8]}}, "log10_reverse_rate_constant_per_second": {"rev-vdW-DF2": [1.6, 3.6, 4.9, 5.9], "optB88-vdW": [1.0, 3.1, 4.6, 5.6]}, "log10_rate_of_first_reaching_its_product_per_site_per_second": {"optB88-vdW": [3.3]}, "log10_rate_per_site_per_second_if_it_were_the_only_reaction": {"r²SCAN+rVV10": [3.8, 1.6], "rev-vdW-DF2": [3.7, 1.0, -1.1], "optB88-vdW": [2.5, -0.2, -2.2]}}, {"equation": "Hf(MeCp)₂Me₂ → Hf(MeCp)Me₂* + MeCp*", "note": "A constrained structure stands in for its transition state, so its rate is rough.", "vibrations": "calculated and estimated", "over_its_transition_state_from_the_bound_molecule": {"log10_prefactor_per_second_at_250_C": 13.3, "log10_rate_constant_per_second": {"r²SCAN+rVV10": [-1.4, 1.4, 3.3, 4.7], "rev-vdW-DF2": [0.3, 2.8, 5.7], "optB88-vdW": [1.8, 6.6]}}, "log10_rate_per_site_per_second_if_it_were_the_only_reaction": {"r²SCAN+rVV10": [-1.4, 0.7, 0.3], "rev-vdW-DF2": [-1.3, -1.5, -1.6], "optB88-vdW": [-1.3, -1.6, -1.7, -1.8]}}]}, "run_times": ["placing of the adsorbate's starts, by geometry alone: 12 s on 4 vCPUs (Intel Xeon).", "relaxations with a learned potential, and not DFT, 2 runs (147 atoms): 2 to 41 s each on one shared H100.", "anneals by molecular dynamics, and relaxations with a learned potential, and not DFT, 4 runs (147 atoms): 36 to 69 s each on one shared H100.", "search for poses with the learned potential PET-MAD-S 1.6.0 and D3 (147 atoms): 1,808 s on 16 vCPUs (AMD EPYC).", "search for poses with the learned potential PET-OMat-S 1.0.0 and D3 (147 atoms): 1,098 s on 16 vCPUs (AMD EPYC).", "r²SCAN+rVV10 relaxation in our DFT code, with the learned potential PET-OMat choosing the steps, 12 runs (112 to 147 atoms): 457 to 4,803 s each on 60 vCPUs (AMD EPYC, Intel Xeon).", "r²SCAN+rVV10 single point in our DFT code, with a search for lower electronic states, 16 runs (112 to 147 atoms): 439 to 2,711 s each on 60 vCPUs (AMD EPYC, Intel Xeon).", "r²SCAN+rVV10 relaxation of a molecule in our DFT code, with the learned potential PET-MAD choosing the steps (35 atoms): 35 s on 16 vCPUs (AMD EPYC).", "r²SCAN+rVV10 single point of a molecule in our DFT code, with a search for lower electronic states (35 atoms): 55 s on 16 vCPUs (AMD EPYC).", "search for the step's paths with the learned potential PET-OMat and D3(BJ), 3 runs (147 atoms): 1,139 to 3,617 s each on 32 vCPUs (AMD EPYC, Intel Xeon).", "r²SCAN+rVV10 search for saddles and their ends in our DFT code, with the learned potential PET-OMat choosing the steps, 7 runs (147 atoms): 9,349 to 54,127 s each on 60 vCPUs (AMD EPYC, Intel Xeon).", "rev-vdW-DF2 single point in our DFT code, with a search for lower electronic states, 6 runs (112 to 147 atoms): 175 to 1,717 s each on 60 vCPUs (AMD EPYC, Intel Xeon).", "optB88-vdW single point in our DFT code, with a search for lower electronic states, 6 runs (112 to 147 atoms): 246 to 880 s each on 60 vCPUs (AMD EPYC, Intel Xeon).", "RPBE single point in our DFT code, with a search for lower electronic states, 6 runs (112 to 147 atoms): 318 to 706 s each on 60 vCPUs (AMD EPYC, Intel Xeon).", "rev-vdW-DF2 single point of a molecule in our DFT code, with a search for lower electronic states (35 atoms): 36 s on 16 vCPUs (AMD EPYC).", "optB88-vdW single point of a molecule in our DFT code, with a search for lower electronic states (35 atoms): 30 s on 16 vCPUs (AMD EPYC).", "RPBE single point of a molecule in our DFT code, with a search for lower electronic states (35 atoms): 23 s on 16 vCPUs (AMD EPYC).", "rev-vdW-DF2 single points on 6 structures in our DFT code, with a search for lower electronic states (147 atoms): 5,479 s on 60 vCPUs (Intel Xeon).", "optB88-vdW single points on 6 structures in our DFT code, with a search for lower electronic states (147 atoms): 3,721 s on 60 vCPUs (Intel Xeon).", "RPBE single points on 6 structures in our DFT code, with a search for lower electronic states (147 atoms): 5,744 s on 60 vCPUs (Intel Xeon).", "rev-vdW-DF2 single points on 3 structures in our DFT code, with a search for lower electronic states (147 atoms): 1,345 s on 60 vCPUs (AMD EPYC).", "optB88-vdW single points on 3 structures in our DFT code, with a search for lower electronic states (147 atoms): 1,739 s on 60 vCPUs (Intel Xeon).", "RPBE single points on 3 structures in our DFT code, with a search for lower electronic states (147 atoms): 821 s on 60 vCPUs (AMD EPYC).", "search for the lowest product with the learned potential PET-OMat and D3(BJ) (147 atoms): 614 s on 16 vCPUs (AMD EPYC).", "r²SCAN+rVV10 search near a path's top in our DFT code, with the learned potential PET-OMat choosing the steps (147 atoms): 3,352 s on 60 vCPUs (AMD EPYC).", "r²SCAN+rVV10 force constants by finite differences in our DFT code, 28 runs (147 atoms): 2,815 to 4,759 s each on 60 vCPUs (AMD EPYC, Intel Xeon).", "r²SCAN+rVV10 force constants by finite differences in our DFT code (35 atoms): 1,501 s on 16 vCPUs (AMD EPYC)."]}